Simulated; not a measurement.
{"formula": "Pb2Ti4O9F2", "space_group": "C2/m", "property": "electronic permittivity and Born charges", "method": {"name": "HSE06 perturbation theory, with the ions held, on the structure from r²SCAN", "program": "dft", "known_error": "In our tests of HSE06 on 19 crystals without moments, the electronic permittivity was typically 2% from the measured one, and at worst 35% too low."}, "notes": ["The indices and the reflectance, at normal incidence, hold well below the gap and above the vibrations, and the polarisability is by Clausius and Mossotti's relation. A single permittivity is a mean over directions, and the single index and the reflectance follow from the mean electronic permittivity. The principal indices are listed lowest first, and the birefringence is their spread.", "Tensors have x along a and y in the plane of a and b, and a Born tensor is that of the atom at its site's listed position, with a row for each direction of the field. An element's sites are numbered in the structure's order.", "The structure's stability wasn't tested in HSE06.", "The values leave out spin–orbit coupling.", "The remaining notes are on the crystal's structure and ground state.", "The gap in r²SCAN is typically 20 to 30% too narrow, by our tests."], "values": {"electronic_permittivity": 4.97, "refractive_index": 2.23, "principal_refractive_indices": [2.196, 2.233, 2.257], "birefringence": 0.061, "reflectance_below_the_gap": 0.145, "electronic_polarisability_Å3_per_formula_unit": 28.8, "electronic_permittivity_tensor": [[4.91, 0, -0.08], [0, 5.09, 0], [-0.08, 0, 4.9]], "born_charges_e": [{"site": "Pb", "mean": 3.44, "tensor": [[3.06, 0, 0.09], [0, 3.87, 0], [0.07, 0, 3.4]]}, {"site": "Ti1", "mean": 5.98, "tensor": [[6.38, 0, -0.13], [0, 6.51, 0], [-0.38, 0, 5.06]]}, {"site": "Ti2", "mean": 5.55, "tensor": [[5.31, 0, -0.21], [0, 5.25, 0], [0.32, 0, 6.08]]}, {"site": "O1", "mean": -3.05, "tensor": [[-1.89, 0, -0.79], [0, -1.35, 0], [-1.8, 0, -5.91]]}, {"site": "O2", "mean": -2.89, "tensor": [[-3.81, 0, 0.47], [0, -2.18, 0], [0.56, 0, -2.68]]}, {"site": "O3", "mean": -2.82, "tensor": [[-4.06, 0, 1.87], [0, -1.44, 0], [2.02, 0, -2.96]]}, {"site": "O4", "mean": -2.89, "tensor": [[-2.03, 0, -0.94], [0, -4.39, 0], [-0.78, 0, -2.25]]}, {"site": "O5", "mean": -3.09, "tensor": [[-1.91, 0, -0.74], [0, -5.4, 0], [-0.66, 0, -1.94]]}, {"site": "F", "mean": -1.77, "tensor": [[-1.99, 0, -0.02], [0, -1.54, 0], [-0.26, 0, -1.77]]}]}, "structure": {"cell": {"a": 14.771, "b": 3.819, "c": 10.272, "beta": 133.09}, "sites": [["Pb", "4i", 0.4166, 0, 0.1605], ["Ti", "4i", 0.1214, 0, 0.5469], ["Ti", "4i", 0.16, 0, 0.2255], ["O", "2a", 0, 0, 0], ["O", "4i", 0.0617, 0, 0.6632], ["O", "4i", 0.1202, 0, 0.3527], ["O", "4i", 0.3021, 0, 0.758], ["O", "4i", 0.3517, 0, 0.4293], ["F", "4i", 0.2147, 0, 0.064]], "relaxed_in": "r²SCAN", "starting_structure": "a calculated one from the Materials Project"}, "ground_state": {"method": "r²SCAN", "program": "dft", "energy_above_hull_meV_per_atom": 0, "magnetic_order": "none"}, "run_times": {"this_property": ["HSE06 single point (17 atoms, 12 k-points): 8 s on 16 vCPUs (AMD EPYC).", "HSE06 DFPT permittivity and Born charges with their ground state (17 atoms, 12 k-points, further k-points of its own for the field's response): 55 s on 16 vCPUs (AMD EPYC).", "Together these used 17 vCPU-minutes."]}}